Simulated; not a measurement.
{"property": "migration barrier, by several methods", "host": "Ga2O3", "host_structure": "β-phase", "defect": "interstitial Na", "charge": 1, "unpaired_electrons": 0, "definition": "The highest point of the lowest path that was found on which the guest can travel without end in at least one direction, counted from the defect's lowest form (a form is a relaxed local minimum), at a fixed charge and spin. As for diffusion in equilibrium, the path needn't pass through that form, though a guest that starts there has to get out of it first. The guest may take a host atom's site while that atom stays beside it (within 3.3 Å for the lowest form, unless the path has a lower one, and about 4.5 Å on the way, or 0.3 Å more in the larger cell). It leaves out the energy to form the defect, and any trapping at others. That path is r²SCAN's, for travel along [0 1 0]. Only this charge was tried. It needn't be the stable one at a given Fermi level.", "in_every_method": "The structures are r²SCAN's, in fixed supercells on the host's r²SCAN lattice, and the other methods' values are at those. A method shares the doubts of those that it builds on. There is no zero-point, thermal or spin–orbit term, and the two functionals have no added dispersion term. The values are for supercells with no spin polarisation, and a state with opposite moments on two parts of the defect can be lower. A charged cell has a uniform background, and no correction, which would nearly cancel in a barrier.", "check_against_measurements": "The only measured barriers of interstitials in oxides were of H, Li and He in TiO₂, SnO₂ and In₂O₃. The methods agreed far better with each other than with those. The search can miss a lower form or path, which no later method would mend, and a measured barrier can include trapping or be along a harder direction.", "methods": [{"method": "r²SCAN", "program": "dft", "how": "Plane-wave PAW DFT, on the host's r²SCAN lattice, with the supercell fixed and all atoms free. Forms were relaxed from many starts and joined by climbing-image elastic bands, in r²SCAN at 420 eV, in 90 sites with one mean-value k-point. The search then went on from its low forms and hops in 240 sites with one mean-value k-point. In all it took 138 relaxations and 89 bands in r²SCAN. r²SCAN's barrier is from single points on the deciding structures, at 520 eV with 2×2×2 k-points. Those runs were made earlier, and aren't among the times below.", "known_error": "It missed 5 measured barriers in oxides by 0.42 eV on average (at worst 1.16 too low).", "barrier_eV": 0.38}, {"method": "HSE06", "program": "dft", "how": "r²SCAN's value, plus the change from r²SCAN to HSE06 in self-consistent single points, in 90 sites at 520 eV with one mean-value k-point.", "known_error": "It missed 5 measured barriers in oxides by 0.44 eV on average (at worst 1.17 too low).", "barrier_eV": 0.37}, {"method": "RPA+ on r²SCAN's orbitals", "program": "dft", "how": "r²SCAN's value, plus the change from r²SCAN to exact exchange with random-phase correlation and a local short-range correction, evaluated once on r²SCAN's orbitals. That is for the whole cell of 90 sites at 500 eV, without the cores' correlation, at the one k-point (½, ½, 0).", "known_error": "It missed 5 measured barriers in oxides by 0.47 eV on average (at worst 1.16 too low). Another k-point moved its change by up to 0.24 eV in a test with a small gap, and by 0.03 or less in four others.", "barrier_eV": 0.39, "each_run_with_its_scf": ["23.2 minutes on 32 vCPUs, with 24 GiB", "22.1 minutes on 32 vCPUs, with 24 GiB"]}, {"method": "RPA+ on HSE06's orbitals", "program": "dft", "how": "HSE06's value, plus the change from HSE06 to exact exchange with random-phase correlation and a local short-range correction, evaluated once on HSE06's orbitals. That is for the whole cell of 90 sites at 500 eV, without the cores' correlation, at the one k-point (½, ½, 0).", "known_error": "It missed 5 measured barriers in oxides by 0.47 eV on average (at worst 1.16 too low). Other k-points moved its change by up to 0.05 eV in five hops in Si and Ge.", "barrier_eV": 0.39, "each_run_with_its_scf": ["29.0 minutes on 32 vCPUs, with 34 GiB", "27.4 minutes on 32 vCPUs, with 34 GiB"]}, {"method": "CCSD(T) embedded in RPA+", "program": "dft", "how": "The value in RPA+ on HSE06's orbitals, plus the change when coupled cluster with singles, doubles and perturbative triples replaces it for 32 electrons on and around 1 Na and 3 O, in the same cell and at the same k-point. It keeps about 8 to 11 virtual natural orbitals for each occupied one, with an MP2 correction for more. The rest of the crystal stays in RPA+.", "known_error": "It missed 5 measured barriers in oxides by 0.46 eV on average (at worst 1.13 too low). A larger region or more virtual orbitals moved it by up to 0.03 eV in five simple closed-shell hops.", "barrier_eV": 0.39, "each_run_with_its_scf_and_rpa": ["48.8 minutes on 32 vCPUs, with 34 GiB", "47.9 minutes on 32 vCPUs, with 34 GiB"]}], "warnings_in_those_runs": {"correlation_precision": "With these settings, the correlated method runs partly below double precision."}, "structures": {"about": "r²SCAN's places in the smaller cell, in Å, of the atoms near the change, at the minimum and then at the saddle, where like atoms are paired by nearness. The saddle needn't lie beside the minimum, so the arrows needn't show a single hop, and an atom's periodic image may be nearer to the guest than the place that is shown. A star marks CCSD(T)'s region.", "unit_cell_ang": [[12.255, 0.0, 0.0], [0.0, 3.039, 0.0], [-1.386, 0.0, 5.64]], "supercell_ang": [[0.0, -9.117, 0.0], [7.513, -4.558, -5.64], [10.869, 0.0, 5.64]], "atoms": ["Na* 0.00 0.00 0.00 → -0.25 0.76 -0.45", "O* -1.96 0.00 0.14 → -1.93 -0.09 0.14", "O* 1.07 1.53 -1.01 → 1.42 1.61 -1.04", "O* 1.07 -1.53 -1.01 → 0.97 -1.40 -1.04", "O 0.10 1.47 1.90 → 0.14 1.46 1.88", "O 0.10 -1.48 1.90 → 0.06 -1.49 1.95", "Ga 1.62 1.61 0.78 → 1.71 1.60 0.83", "Ga 1.62 -1.62 0.78 → 1.47 -1.50 0.73", "O -0.62 0.00 -2.82 → -0.64 0.05 -2.78", "Ga -2.14 0.00 -1.72 → -2.22 -0.09 -1.73", "O -1.51 3.01 0.16 → -1.47 2.92 0.13", "Ga 1.38 0.00 -2.29 → 1.47 0.02 -2.31", "Ga -1.95 1.55 1.36 → -1.97 1.50 1.40", "O 2.46 0.00 1.01 → 2.50 -0.02 1.03", "Ga -1.95 -1.56 1.36 → -1.89 -1.59 1.33", "Ga -1.94 3.04 -1.62 → -1.97 3.02 -1.64", "O -2.99 1.58 -1.96 → -3.00 1.53 -1.94"]}, "run_times": ["r²SCAN single point, in the DFT code, 2 runs (91 atoms): 16 s each on 16 vCPUs (AMD EPYC).", "HSE06 single point, in the DFT code, 2 runs (91 atoms): 61 to 62 s each on 16 vCPUs (AMD EPYC).", "RPA+ single point on r²SCAN's orbitals, in the DFT code, 2 runs (91 atoms): 1,326 to 1,392 s each on 32 vCPUs (AMD EPYC).", "RPA+ single point on HSE06's orbitals, in the DFT code, 2 runs (91 atoms): 1,649 to 1,741 s each on 32 vCPUs (AMD EPYC).", "CCSD(T) within RPA+ single point on HSE06's orbitals, in the DFT code, 2 runs (91 atoms): 2,877 to 2,927 s each on 32 vCPUs (AMD EPYC)."]}